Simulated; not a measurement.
{"fragment": "CH3CH(CH2)NCHCHNCH(CH3)CH3", "formula": "C8H15N2", "face": "δ-Ni₂Si(100)", "about": "Part of a network of reactions for the thermal atomic layer deposition of Ni2Si on itself. The slab was cut from the crystal at rev-vdW-DF2's lattice (a = 5.016, b = 3.715, c = 7.040 Å), and is 6.9 Å thick, with its lowest 44% of atoms held and Ni outermost. In rev-vdW-DF2 it had the lowest surface energy, by only 1 to 3%, of 57 endings of 9 low-index faces that aren't polar, each in its smallest cell, at chemical potentials midway between those of the film's equilibria with its two neighbouring solids. In rev-vdW-DF2's tests of this slab with Cl, CO and an adatom, a finer k-mesh than the energies' moved an energy of adsorption by up to 0.007 eV (0.5%), a wider cell (where the site was the same) by 0.009 eV (0.7%), and more held layers by 0.07 eV (5.0%), where the percentages are of those energies' mean size. The film is taken to be this form of the crystal, though it may grow in another, or be amorphous.", "method": "Plane-wave PAW DFT. rev-vdW-DF2 made the structures and vibrations, from starts that learned potentials proposed, and r²SCAN+rVV10, optB88-vdW and RPBE are single points on those structures. optB88-vdW is close kin to rev-vdW-DF2, so their agreement shows little, and RPBE has no dispersion, so it binds large fragments too weakly. A star marks what is adsorbed. Each fragment is alone in its cell on a clean face, where a film that grows is crowded and rough. Energies are electronic, with no zero-point energy unless they say so. The slab is Ni72Si36, with its lowest 48 atoms held, in a cell of 1.57 nm² by 25 Å, with a dipole correction. Its k-mesh is 2×2 shifted for structures and 2×2 shifted for energies, which are extrapolated from a Gaussian smearing of 0.2 eV. Each energy had a search for lower electronic states. rev-vdW-DF2's also tested for a magnet, and the other methods have spin only where it found one. Free molecules and solids were relaxed in rev-vdW-DF2 too, in cells and meshes of their own, and each method has one cutoff for them and the slab. Atoms count as bonded within 1.22 times the sum of their covalent radii plus 0.1 Å, and hollows of different stacking aren't told apart. Wavenumbers are with the slab held still, so by the reduced mass the stretch of a bond to one of its atoms is too low, by up to about half where that atom is much the lighter.", "search": "The learned potential PET-MAD relaxed 112 starts, which were made by docking it at random sites. It then tried 96 changes to the lowest. Another learned potential relaxed 144 more starts. DFT relaxed 4 of the proposed structures.", "known_errors": ["Against 9 binding energies of H, O and small molecules on Ru, Rh and Ir, derived from measurements, the mean absolute error was 0.33 eV (29% of the mean size) in rev-vdW-DF2, 0.49 (43%) in r²SCAN+rVV10, 0.33 (29%) in optB88-vdW and 0.29 (25%) in RPBE. In rev-vdW-DF2, all of them were too strong. RPBE's error is mostly that of NH₃ and two alkanes, which it binds too weakly or not at all. In rev-vdW-DF2, 7 differences between them of over 0.2 eV (0.61 on average) were 25% off, and 100% had the right sign. So rev-vdW-DF2 missed our pass mark (0.2 eV and 25%, with differences under 50% off and 85% right in sign). Trends between faces are barely tested. No measured case had a halogen, a precursor or a large ligand, or was on Mo or a compound.", "A random 75 early fragments were searched again, about three times as hard and from another seed. In rev-vdW-DF2 that found a state over 0.1 eV lower (3% of a mean formation energy) in 6 of them, by at most 0.8 eV. The larger ones among them had had about 50 to 65 starts on PET-MAD, where later ones have 112."], "first_starts_that_became_something_else_on_PET-MAD": {"cyclo[CH(CH3)CH2N(CHCHNCH(CH3)2)]*": 4, "cyclo[CH(CH3)CH2CH(NCH(CH3)2)CHN]*": 3, "cyclo[CH(CH3)CH2CH(CHNCH(CH3)2)N]*": 1, "CH3CH(CH3)NCHCHNC(CH2)CH3* + H*": 1, "others": 1}, "formation_energy_eV": {"reaction": "8 CH4(g) + 2 NH3(g) → CH3CH(CH2)NCHCHNCH(CH3)CH3* + 11.5 H2(g)", "rev-vdW-DF2": 6.65, "r²SCAN+rVV10": 7.44, "optB88-vdW": 6.51, "RPBE": 10.05, "range": "3.54 eV, 46% of their mean size (0.93 eV without RPBE)", "signs": "agree"}, "in_rev-vdW-DF2": {"bonded": "C to 1 Si; N to 1 Ni (×2); C to 1 Ni", "bonds_to_the_slab_Å": {"C1–Si(s)": [1.97], "N10–Ni(s)": [1.96], "C11–Ni(s)": [2.09], "N15–Ni(s)": [1.93]}, "own_bonds_Å": {"C1–C4": 1.54, "C4–C6": 1.52, "C4–N10": 1.48, "N10–C11": 1.34, "C11–C13": 1.47, "C13–N15": 1.29, "N15–C16": 1.5, "C16–C18": 1.52, "C16–C22": 1.52}, "bader_charge_e": -0.82, "bader_charges_e": {"C1": -0.58, "C4": 0.34, "C6": 0.02, "N10": -0.99, "C11": 0.39, "C13": 0.62, "N15": -1.08, "C16": 0.32, "C18": 0.02, "C22": 0.01}, "work_function_eV": {"clean": 4.96, "with_it": 4.08}, "d_band_centre_of_the_bonded_atoms_when_clean_eV": -1.34, "largest_move_of_a_slab_atom_Å": 0.25, "poses_and_their_eV_above_it_on_the_structures_mesh": [["C to 1 Si; N to 1 Ni (×2)", 0.0], ["C to 1 Si; N to 1 Ni (×2); C to 1 Ni", 0.0], ["C to 1 Ni and 1 Si; H to 1 Ni; N to 1 Ni and 1 Si; C to 1 Ni; N to 1 Ni", 0.18]], "structure_Å": "C1 0.00 0.00 1.45; H2 -0.92 0.60 1.53; H3 -0.28 -1.04 1.69; C4 1.08 0.49 2.42; H5 0.59 0.69 3.40; C6 2.17 -0.55 2.67; H7 2.88 -0.19 3.42; H8 2.73 -0.74 1.74; H9 1.73 -1.50 3.01; N10 1.74 1.75 2.00; C11 1.00 2.87 1.95; H12 1.56 3.82 1.92; C13 -0.35 3.01 2.52; H14 -0.45 2.63 3.55; N15 -1.36 3.62 1.99; C16 -2.53 3.80 2.90; H17 -2.16 3.59 3.92; C18 -3.01 5.25 2.88; H19 -3.76 5.40 3.68; H20 -3.50 5.49 1.92; H21 -2.18 5.96 3.03; C22 -3.66 2.82 2.58; H23 -4.12 3.04 1.61; H24 -3.29 1.78 2.57; H25 -4.44 2.90 3.35; Si(s) 0.45 0.20 -0.46; Ni(s) 1.68 2.19 0.09; Ni(s) -1.44 4.04 0.10"}, "run_times": ["a search for a fragment's poses with the learned potential PET-MAD (133 atoms): 1,576 s on 16 vCPUs (Intel Xeon).", "relaxations with a learned potential, and not DFT (133 atoms): 28 s on one shared H100.", "rev-vdW-DF2 relaxation of a slab, 5 runs (108 to 133 atoms): 70 to 342 s each on 16 vCPUs (AMD EPYC).", "rev-vdW-DF2 single point on a slab, with a search for lower electronic states, 4 runs (108 to 133 atoms): 65 to 827 s each on 16 vCPUs (AMD EPYC, Intel Xeon).", "r²SCAN+rVV10 single point on a slab, with a search for lower electronic states, 2 runs (108 to 133 atoms): 272 to 335 s each on 16 vCPUs (AMD EPYC, Intel Xeon).", "optB88-vdW single point on a slab, with a search for lower electronic states, 2 runs (108 to 133 atoms): 76 to 95 s each on 16 vCPUs (AMD EPYC, Intel Xeon).", "RPBE single point on a slab, with a search for lower electronic states, 2 runs (108 to 133 atoms): 70 to 71 s each on 16 vCPUs (AMD EPYC, Intel Xeon).", "rev-vdW-DF2 force constants of an adsorbate by finite differences in the DFT code, 5 runs (133 atoms): 855 to 984 s each on 16 vCPUs (AMD EPYC)."]}